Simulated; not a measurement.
{"formula": "Cu2NiO3", "space_group": "Pmmn", "property": "dielectric response", "method": {"name": "r²SCAN+U (U = 2.4 eV on Ni) finite displacements for the vibrations and the Born charges, by forces and Berry phases, and HSE06 perturbation theory for the electronic permittivity, at 0 K, in its magnetic order and averaged over that order's domains", "program": "dft", "known_error": "In our tests of this method on magnetic insulators in which HSE06 gave a value, most of them with a U, the electronic permittivity was typically 5% from the measured one (12 crystals, whose mean errors reached 10%), and the static one typically 7% (15, many measured at room temperature, whose mean errors reached 21%)."}, "notes": ["Perturbation theory here doesn't take r²SCAN with spin, so the electronic permittivity is HSE06's, on the same structure.", "The indices and the reflectance, at normal incidence, hold well below the gap and above the vibrations, and the polarisability is by Clausius and Mossotti's relation. A single permittivity is a mean over directions, and the single index and the reflectance follow from the mean electronic permittivity. The principal indices are listed lowest first, and the birefringence is their spread.", "Tensors have x along a and y in the plane of a and b, and a Born tensor is that of the atom at its site's listed position, with a row for each direction of the field. An element's sites are numbered in the structure's order.", "The listed frequencies are harmonic, at Γ and transverse, with each degenerate set given once. Stability away from Γ wasn't calculated.", "The remaining notes are on the crystal's structure and ground state.", "r²SCAN binds monovalent Cu in oxides too weakly against divalent Cu and the metal, by about 0.1 eV for each Cu atom in our test against measurement. So it makes Cu₂O unstable against CuO and Cu, though the real one is stable.", "r²SCAN+U can choose the wrong magnetic order, or give one to a crystal that really has none."], "caution": "Some of these results are doubtful; see the notes after them.", "structure": {"origin_choice": 2, "cell": {"a": 3.996, "b": 9.348, "c": 3.156}, "sites": [["Cu", "4e", 0.25, 0.5868, 0.1704], ["Ni", "2a", 0.25, 0.25, 0.3691], ["O", "2b", 0.25, 0.75, 0.5341], ["O", "4e", 0.25, 0.0968, 0.8833]], "relaxed_in": "r²SCAN+U (U = 2.4 eV on Ni)", "starting_structure": "a calculated one from the Open Quantum Materials Database"}, "values": {"static_permittivity": 10.6, "electronic_permittivity": 5.46, "ionic_permittivity": 5.11, "refractive_index": 2.34, "principal_refractive_indices": [2.147, 2.323, 2.526], "birefringence": 0.379, "reflectance_below_the_gap": 0.161, "electronic_polarisability_Å3_per_formula_unit": 8.41, "static_permittivity_tensor": [[11.5, 0, 0], [0, 10.8, 0], [0, 0, 9.47]], "electronic_permittivity_tensor": [[6.38, 0, 0], [0, 5.4, 0], [0, 0, 4.61]], "born_charges_e": [{"site": "Cu", "mean": 1.97, "tensor": [[2.48, 0, 0], [0, 2.06, 0.51], [0, 0.08, 1.38]]}, {"site": "Ni", "mean": 2.13, "tensor": [[2.06, 0, 0], [0, 2.1, 0], [0, 0, 2.22]]}, {"site": "O1", "mean": -1.78, "tensor": [[-2.02, 0, 0], [0, -1.75, 0], [0, 0, -1.57]]}, {"site": "O2", "mean": -2.15, "tensor": [[-2.5, 0, 0], [0, -2.23, 0.23], [0, -0.17, -1.71]]}], "infrared_active_frequencies_cm-1": [101, 172, 198, 229, 231, 302, 333, 409, 459, 461, 521, 530, 563], "permittivity_that_each_adds": [0.29, 0.08, 0.12, 0.05, 0.01, 0.37, 1.16, 0.22, 1.61, 0.77, 0.31, 0.08, 0.04], "other_optical_frequencies_cm-1": [91, 109, 123, 130, 160, 187, 210, 213, 247, 251, 306, 323, 424, 453, 474, 477, 490, 529, 542, 548], "highest_polar_longitudinal_frequency_cm-1": 623}, "ground_state": {"method": "r²SCAN+U", "program": "dft", "energy_above_hull_meV_per_atom": 47, "magnetic_order": "antiferromagnetic"}, "notes_on_the_results": {"notes": ["Of the 5.11 that the ions add to the mean permittivity, 1.61 comes from the vibration at 459 cm⁻¹ (kinetic energy 81% O and 15% Cu), 1.16 from that at 333 cm⁻¹ (83% O and 14% Ni) and 0.77 from that at 461 cm⁻¹ (86% O and 13% Cu). The lowest vibration that adds 0.1 or more is at 101 cm⁻¹ (91% Cu), and adds 0.29. The polar vibrations' mean frequency, weighted by what each adds and taken over inverse squares, is 282 cm⁻¹.", "The lowest optical vibration's kinetic energy is 57% Cu, 30% Ni and 13% O, and the highest one's 81% O and 19% Cu.", "Where the gap without exact exchange is narrow or closed, as it is here, HSE06's electronic permittivity can be far off.", "Whether it has a gap depends on its magnetic state, since it is a metal in at least one other that was tried.", "The structure's symmetry forbids piezoelectricity.", "For comparison, the crystal was relaxed again and calculated wholly in PBEsol, with a U of 7 eV on Cu and 6.2 eV on Ni. Its volume there is 0.8% smaller. That gives a mean electronic permittivity of 8.42 and a static one of 14.5, with the lowest vibration at 86 cm⁻¹. That relaxation, and any run in PBEsol with phonons or Berry phases, count in this record's times, but not in its values.", "The remaining notes are on the crystal's structure and ground state.", "The crystal has moments on Cu, which has no U, and in our tests on such compounds the gap in r²SCAN+U was typically a third of HSE06's."]}, "run_times": {"this_property": ["r²SCAN+U finite-difference Γ-point phonons with their ground state (24 atoms, 96 k-points, spin-polarised): 42 min on 16 vCPUs (AMD EPYC).", "r²SCAN+U single point with Berry-phase polarisation, 21 runs (24 atoms, 240 k-points, spin-polarised): 3.4 to 14 min each on 16 vCPUs, summing to 2.6 h.", "HSE06 single point (24 atoms, 40 k-points, spin-polarised): 10 min on 16 vCPUs (Intel Xeon).", "HSE06 DFPT permittivity and Born charges with their ground state (24 atoms, 40 k-points, spin-polarised): 38 min on 32 vCPUs (AMD EPYC).", "PBEsol+U single point, 4 runs (24 atoms, spin-polarised): from 9 s (20 k-points, light settings) to 18 s (40 k-points) on 4 vCPUs (AMD EPYC), summing to 54 s.", "PBEsol+U single point (24 atoms, 162 k-points, spin-polarised): 23 s on 16 vCPUs (AMD EPYC).", "PBEsol+U search for the lowest filling of the orbitals, 2 runs (24 atoms, 12 k-points, spin-polarised, light settings): 9 to 23 s each on 4 vCPUs (AMD EPYC).", "PBEsol+U relaxation (24 atoms, 40 k-points, spin-polarised, 6 steps): 15 s on 16 vCPUs (AMD EPYC).", "PBEsol+U single point with band energies, 2 runs (24 atoms, 162 k-points, spin-polarised): 21 s (bands at 21 k-points) and 33 s (bands at 108 k-points) on 16 vCPUs (AMD EPYC).", "PBEsol+U DFPT Γ-point phonons, permittivity and Born charges with their ground state (24 atoms, 72 k-points, 96-point k-mesh for the field's response in a reduced basis, spin-polarised): 53 min on 16 vCPUs (AMD EPYC).", "Together these used 91 vCPU-hours."]}}